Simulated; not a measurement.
{"formula": "Sb2(SO4)3", "space_group": "P2_1/c", "property": "point defect", "of": {"defect": "interstitial Cu"}, "method": {"name": "HSE06 supercell at one k-point, with the atoms held where r²SCAN left them after a search in PBEsol, and corrected for its size", "program": "VASP 6.6.1, with our DFT code for the band gap and the permittivities, and pydefect 0.10.1 for the correction"}, "notes": ["Charges from +3 to −1 were calculated, in a supercell of 136 atoms whose images lie 9.6 Å apart. There, at one mean-value k-point, away from Γ, VASP relaxed twelve defect structures with PBEsol, and then, with r²SCAN, the best at each charge that the defect held. A relaxation stops, often at its first step in the second functional, once it is predicted to gain under 4 meV more in the first or 8 meV in the second, and that gain is counted. One that runs out of steps may have up to 50 meV left. The size correction (after Kumagai and Oba) uses a static permittivity of 17 to 26 by axis.", "Where Cu has a partly filled d or f shell, its levels are less sure, since its structures and spins come from semilocal functionals, and a hybrid too can misplace such a shell.", "Each charge's spin was chosen at a k-point that splits degenerate levels, and in PBEsol unless another came close there, so a higher one may be the true one. Only its likeliest places were calculated, so a lower one may have been missed. Only the nearest neighbours are listed, so longer bonds may be left out.", "The remaining notes are on the crystal's structure and ground state.", "The gap in r²SCAN is typically 20 to 30% too narrow, by our tests.", "With spin–orbit coupling a gap in r²SCAN is usually too narrow, so it needn't be nearer the real one than the gap without."], "caution": "Some of these results are doubtful; see the notes after them.", "values": {"host_band_gap_eV": 5.58, "stable_charges": [2, 1, -1], "transition_levels": [{"charges": "+2/+1", "above_valence_band_eV": 1.87, "below_conduction_band_eV": 3.71}, {"charges": "+1/-1", "above_valence_band_eV": 4.05, "below_conduction_band_eV": 1.53}]}, "structure": {"cell": {"a": 13.169, "b": 4.822, "c": 17.804, "beta": 126.43}, "sites": [["Sb", "4e", 0.1223, 0.1969, 0.4429], ["Sb", "4e", 0.3487, 0.0552, 0.7793], ["S", "4e", 0.1625, 0.6297, 0.6091], ["S", "4e", 0.1779, 0.6759, 0.3306], ["S", "4e", 0.4419, 0.0574, 0.6123], ["O", "4e", 0.0524, 0.5058, 0.5981], ["O", "4e", 0.0948, 0.5537, 0.2387], ["O", "4e", 0.1551, 0.5606, 0.3989], ["O", "4e", 0.1361, 0.5912, 0.0705], ["O", "4e", 0.1702, 0.5248, 0.8338], ["O", "4e", 0.2072, 0.057, 0.0666], ["O", "4e", 0.2712, 0.641, 0.7112], ["O", "4e", 0.3128, 0.5882, 0.3714], ["O", "4e", 0.3184, 0.0663, 0.5193], ["O", "4e", 0.4339, 0.5474, 0.1851], ["O", "4e", 0.4701, 0.1115, 0.3938], ["O", "4e", 0.4849, 0.1422, 0.1313]], "relaxed_in": "r²SCAN", "starting_structure": "a calculated one from the Open Quantum Materials Database"}, "ground_state": {"method": "r²SCAN", "program": "our DFT code", "energy_above_hull_meV_per_atom": 0, "magnetic_order": "none"}, "notes_on_the_results": {"notes": ["VASP then ran HSE06 on five of the defect's structures and on the perfect cell, with the atoms held. Those are the states that were stable in r²SCAN or might become so, with any other spin that lay lowest in PBEsol but that neither of the two could hold, and the hybrid hasn't tested any other charge. The valence-band top is the perfect cell's highest level, moved by r²SCAN's step from its k-point to the true top, and the gap of 5.6 eV is HSE06's by our DFT code. These values leave out spin–orbit coupling, which narrows the ground state's gap by 0.11 eV.", "As the Fermi level rises through the gap, the defect's charge goes from +2 to +1, then −1. (+2/+1) lies 1.87 eV above the valence-band top and 3.71 eV below the conduction-band bottom. (+1/−1) lies 4.05 eV above the valence-band top and 1.53 eV below the conduction-band bottom. It takes more than one electron at once (negative U), and there the charge 0 lies 0.14 eV higher.", "Counting from the valence-band top, the study from r²SCAN's energies, in the same gap, has (+3/+2) at 0.03 eV; (+2/+1) at 1.88 eV; (+1/0) at 3.95 eV; (0/−1) at 3.99 eV.", "At a charge of +1, it has 2 O at 1.91 Å. At a charge of +2, with one unpaired electron and 78% of the atoms' spin on one Cu, it has 4 O at 1.89 to 2.26 Å. At a charge of −1, it has 2 O at 2.02 to 2.08 Å and 1 Sb at 2.34 Å, and one Sb atom has moved 0.9 Å off its site.", "HSE06 often makes so wide a gap too narrow, by a few tenths of an eV or, in the widest, by over 2 eV, so levels may lie further from one edge or both than is given, and one just inside the true gap may be missed.", "The remaining notes are on the crystal's structure and ground state.", "The ground state's band edges weren't searched for again with spin–orbit coupling, so its gap with that may be too wide."], "on_the_method": {"known_error": "This sort of defect wasn't checked systematically, but donors' levels deeper than 0.1 eV were 0.3 eV from measured ones on average, and anion vacancies' 0.5 eV."}}, "run_times": {"this_property": ["Our DFT code, r²SCAN single point (68 atoms, 12 k-points): 13 s on 16 vCPUs (AMD EPYC).", "Our DFT code, HSE06 single point with band energies (68 atoms, 8 k-points, bands at 1 k-point): 5.2 min on 32 vCPUs (AMD EPYC).", "Our DFT code, r²SCAN single point with band energies (68 atoms, 30 k-points, bands at 4 k-points): 21 s on 16 vCPUs (AMD EPYC).", "Our DFT code, r²SCAN DFPT Γ-point phonons, permittivity and Born charges with their ground state (68 atoms, 12 k-points, further k-points of its own for the field's response): 7.2 min on 16 vCPUs (AMD EPYC).", "pydefect, finite-size charge corrections, 18 runs: 2 to 4 s each on 4 vCPUs, summing to 48 s.", "Its runs, timed or not, include those on the perfect crystal, and the semilocal search for the defect's structures."]}}